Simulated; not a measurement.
{"formula": "SrIr4Ga6", "space_group": "P-6m2", "property": "orbital make-up of the electronic states", "method": {"name": "r²SCAN, with Löwdin's projections of the states", "program": "our DFT code", "known_error": "In our tests on 61 crystals, our DFT code and VASP agreed within 0.05 eV on a centre and 1 point on a share nine times in ten, but another choice of orbitals often changes a share by 10 to 60% of itself, and typically moves a centre by 0.1 eV, or by 0.3 for an early metal's d and 0.7 for a metal's p."}, "notes": ["Our DFT code projects the states on free atoms' orbitals, made orthogonal by Löwdin's method, and our own script averages over energy, so counts and shares are approximate.", "A shell's centre is the mean energy of the middle 80% of its filled states, over all its element's atoms, and its marks are the means around their 10% and 90% points. Its count includes its share of the bonds, so a formally empty shell has one too.", "Energies are from the Fermi level, and states are counted down to −12 eV, or −17 for Ga 4s and Ga 4p. A shell may have gaps between its marks, so its centre is a mean and needn't be a level. Weight in a distant band can pull a mark far out, and the centre too.", "Densities of states are of both spins, and are converged to about 5%, except beside narrow peaks and in dips. Those at the Fermi level are averaged over about 0.1 eV, so beside a steep edge they take in its tail.", "The rest of the states lies in shells that aren't named, such as most elements' outer s, or in no orbital, as between the atoms. Most metals' empty p shells aren't projected on, so their neighbours' counts and shares take in part of that weight.", "The empty d shell of Sr is projected on for the shares, and not for the counts.", "The d shell of Sr is wide enough to take in part of the neighbours' states, so its weight at the Fermi level can be too high.", "These states are calculated without spin–orbit coupling, which would split Ir 5d."], "values": {"filled_shells": {"Ir 5d": {"electrons_per_atom": 8.2, "centre_eV": -2.62, "lower_mark_eV": -5.0, "upper_mark_eV": -1.0}, "Ga 4s": {"electrons_per_atom": 1.1, "centre_eV": -6.68, "lower_mark_eV": -9.7, "upper_mark_eV": -2.3}, "Ga 4p": {"electrons_per_atom": 2.0, "centre_eV": -3.89, "lower_mark_eV": -8.2, "upper_mark_eV": -0.8}}, "states_at_the_fermi_level_per_eV_per_atom": 0.31, "mean_states_per_eV_per_atom_in_ranges_from_the_fermi_level": {"−1.5 to 0 eV": 0.66, "−0.3 to 0 eV": 0.36, "0 to 0.3 eV": 0.32, "0 to 1.5 eV": 0.37}, "shares_at_the_fermi_level_percent": {"Ga 4p": 41, "Ir 5d": 40, "Sr 4d": 7, "Ga 4s": 5, "the rest": 6}, "states_at_the_fermi_level_per_eV_per_atom_of_its_element": {"Sr 4d": 0.23, "Ir 5d": 0.34, "Ga 4s": 0.029, "Ga 4p": 0.23}}, "structure": {"cell": {"a": 7.414, "c": 3.89}, "sites": [["Sr", "1a", 0, 0, 0], ["Ir", "1c", "1/3", "2/3", 0], ["Ir", "3k", 0.7944, 0.2056, 0.5], ["Ga", "3j", 0.5321, 0.4679, 0], ["Ga", "3k", 0.1939, 0.8061, 0.5]], "relaxed_in": "r²SCAN", "starting_structure": "a calculated one from the Alexandria database"}, "ground_state": {"method": "r²SCAN", "program": "our DFT code", "energy_above_hull_meV_per_atom": 67, "magnetic_order": "none"}, "notes_on_the_results": {"notes": ["Within 1.5 eV of the Fermi level the density of states, per eV and atom and averaged over about 0.1 eV, is highest (1.41) at −1.35 eV. Within 1.5 eV of the Fermi level it is lowest (0.26) at the upper end of that range."]}, "run_times": {"this_property": ["Our DFT code, r²SCAN single point with density of states, 2 runs (11 atoms, 324 k-points, 1,700-point k-mesh for the density of states): 39 to 68 s each on 16 vCPUs (Intel Xeon).", "Of these, the runs added for the analysis of the shells (methods run: r²SCAN) used 10 vCPU-minutes.", "Of these, the runs added for the analysis of the Fermi level (methods run: r²SCAN) used 18 vCPU-minutes.", "A calculation may also rest on runs that weren't added for it."]}}